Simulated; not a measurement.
{"formula": "PbS", "space_group": "Fm-3m", "property": "point defect", "of": {"defect": "F on S's site"}, "method": {"name": "r²SCAN+rVV10 supercell at one k-point, searched from several starting structures in PBEsol, corrected for its size, and set against HSE06's band edges, with the energies of the states that are stable or nearly so from a larger supercell of 128 atoms", "program": "VASP 6.6.1, with our DFT code for the band edges and the permittivity, and pydefect 0.10.1 for the correction", "known_error": "Twenty donors' levels were 0.15 eV from measured ones on average, but the seven deeper than 0.1 eV were 0.4 off and the worst 1.4; formation energies were 0.5 eV off for Schottky and Frenkel pairs, nearly all in halides, and a like calculation of neutral oxygen vacancies was 0.8 eV off; those tests had no larger supercell."}, "notes": ["Charges from +1 to −1 were calculated, in a supercell of 54 atoms whose images lie 12.6 Å apart. There, at one mean-value k-point, away from Γ, VASP relaxed seven defect structures with PBEsol, and then, with r²SCAN+rVV10, the best at each charge that the defect held. A relaxation stops, often at its first step in the second functional, once it is predicted to gain under 4 meV more in the first or 8 meV in the second, and that gain is counted. One that runs out of steps may have up to 50 meV left. The size correction (after Kumagai and Oba) uses a static permittivity of over 200.", "F₂ is taken as no richer than at 1000 K and 1 bar, and all else is at 0 K.", "A DX centre isn't ruled out, since the search has missed that deep state of charge −1 in other such donors. Only the nearest neighbours are listed, so longer bonds may be left out.", "The remaining notes are on the crystal's structure and ground state.", "The ground state's two gaps alone don't show whether spin–orbit coupling has inverted the bands.", "Without spin–orbit coupling, the gap in r²SCAN+rVV10 of a compound of Pb, Bi or Po can be far wider than the real one, as it is in PbTe and Bi₂Te₃.", "With spin–orbit coupling a gap in r²SCAN+rVV10 is usually too narrow, unless the bands are inverted, so it needn't be nearer the real one than the gap without."], "values": {"host_band_gap_eV": 0.81, "stable_charges": [1, 0], "further_charges_may_be_stable": true, "transition_levels": [{"charges": "+1/0", "above_valence_band_eV": 0.8, "below_conduction_band_eV": 0.0, "kind": "shallow donor"}], "formation_energy_with_fermi_level_at_valence_band_top_eV": {"+1": 0.06, "0": 0.86}, "formation_energy_with_fermi_level_in_mid_gap_eV": 0.46, "growth_for_these_energies": {"favours_the_defect": "most", "chemical_potentials_from_elements_at_0_K_eV": {"F": -3.89, "S": -1.34}, "in_equilibrium_with": ["elemental Pb", "solid PbF₂ from the Materials Project"]}}, "structure": {"cell": {"a": 5.941}, "sites": [["Pb", "4a", 0, 0, 0], ["S", "4b", 0.5, 0.5, 0.5]], "relaxed_in": "r²SCAN+rVV10", "starting_structure": "a measured one from the Crystallography Open Database"}, "ground_state": {"method": "r²SCAN+rVV10", "program": "our DFT code", "energy_above_hull_meV_per_atom": 0, "magnetic_order": "none"}, "notes_on_the_results": {"notes": ["Aligned by the mean electrostatic potential, HSE06's valence-band top lies 0.16 eV below r²SCAN+rVV10's, and its conduction-band bottom 0.05 eV above r²SCAN+rVV10's, whose gap is 0.60 eV with the supercell's settings. These values leave out spin–orbit coupling, which narrows the ground state's gap by 0.48 eV. Unless it is said below, a deep level stays put while those edges move, so its depth changes by that edge's shift.", "With r²SCAN+rVV10, VASP also relaxed the states that are stable or nearly so in a larger supercell, of 128 atoms whose images lie 16.8 Å apart, and corrected them likewise. That changed their energies by −0.06 eV at +1. The results include those changes, while the structures and any other state's energy are the first cell's. Counting from the valence-band top, the first cell alone gave (+1/0) shallow, under 0.01 eV from the conduction-band bottom by a hydrogen-like model.", "The level (+1/0) is shallow: no deeper state of its electron was found by a search that began in PBEsol, and a hydrogen-like model with a calculated band mass of 0.19 free-electron masses binds it by under 0.01 eV.", "At a charge of +1, it has 3 Pb at 2.50 to 2.69 Å, where S had 6 Pb at 2.97 Å, and lies 0.7 Å off the site."]}, "run_times": {"this_property": ["Our DFT code, r²SCAN single point, 2 runs (2 atoms): 3 s (6×6×6 k-mesh) and 3 s (9×9×9 k-mesh) on 4 vCPUs.", "Our DFT code, r²SCAN single point with band energies, 3 runs (2 atoms): from 2 s (432 k-points, bands at 12 k-points) to 4 s (7×7×7 k-mesh, bands at 4 k-points) on 4 vCPUs (AMD EPYC), summing to 10 s.", "Our DFT code, HSE06 single point with band energies (2 atoms, 7×7×7 k-mesh, bands at 1 k-point): 10 s on 16 vCPUs (AMD EPYC).", "Our DFT code, r²SCAN DFPT Γ-point phonons, permittivity and Born charges with their ground state (2 atoms, 9×9×9 k-mesh, 9×9×9 k-mesh for the density and further k-points of its own for the field's response): 24 s on 4 vCPUs (AMD EPYC).", "Our DFT code, r²SCAN DFPT Γ-point phonons with their ground state (2 atoms, 14×14×14 k-mesh): 8 s on 16 vCPUs (AMD EPYC).", "pydefect, finite-size charge corrections, 7 runs: 1 to 3 s each on 4 vCPUs, summing to 13 s.", "Its runs, timed or not, include those on the perfect crystal, and any on an element, but not those behind its hull of competing phases."]}}